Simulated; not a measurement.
{"film": "amorphous InGaZnO₄", "defect": "one N in place of an O", "series": "N atoms in place of O in amorphous InGaZnO₄, from site to site", "method": "Plane-wave PAW DFT in our DFT code, at the one k-point (¼, ¼, ¼) and at the film's own fixed lattice. r²SCAN found the structures, with the middle of a smooth cutoff at 330 eV in the searches and then at 540 eV. HSE06, DD-PBE0 and HISS are single points at those structures, at 510 eV. DD-PBE0 has 1/ε∞ = 0.276 of exact exchange, by the film's calculated ε∞, and HISS is a double range-separated hybrid. An even number of electrons was relaxed without spin, and then tested for a lower magnetic state in r²SCAN, but not in the hybrids. \"HSE06, relaxed\" is no single point, but has each structure converged again in HSE06. At each charge DFT relaxed starting structures about the site. Where a first round of those gave a form of the wanted sort, with an even number of electrons, a learned potential proposed more. The lowest form of that sort was taken, which needn't be the lowest in the cell. Where hops were searched, it then settled, step by step, into any lower minimum that it reaches with its charge kept, either over less than 0.2 eV or, if that minimum is no hop away, by a way no higher than its lowest hop. The film wasn't annealed about it. At −1 it's the ion N³⁻ at the chosen O's site, or within 2.5 Å of it. At 0 that N has one hole, and at +1 it's bonded to a neighbouring O, wherever the two then lie. A lone N with two holes, or one that is bonded to several O, wasn't searched. A single hole counts as trapped if two atoms have at least 0.45 of its spin in r²SCAN, by Hirshfeld's moments. r²SCAN tends to spread a hole, and to distort the film too little about it. It may find none where a hybrid would, and the hybrids' single points may bind one too weakly. That, or a missed form, would make the correlation energy U too low. A formation energy has the Fermi level at the same method's conduction edge, counts N from ½N₂ and O from ½O₂ at rest, and has Kumagai and Oba's correction for a charge's images. A level (q/q′) is the Fermi level at which those charges' lowest forms tie. Unless they say otherwise, levels are counted from the same method's conduction edge in the perfect cell, with its atoms at rest, so a positive one is in the band. The valence edge is that cell's highest filled level, and a level under it means that the holes would rather be in the band. Two charges' forms may lie at different places, and what is calculated from both then includes the energy of that move. The edges are from a 2×2×2 mesh through Γ. Electrons that spread over more than a quarter of the atoms are the band's, and give no value. Atoms' charges and spins, lengths and harmonic wavenumbers are r²SCAN's, the last with all but the defect's own atoms held. A free energy adds the ideal gases, those atoms' modes and an O₂'s spin states, less the chosen O's three modes for each O of the film that those atoms include or replace, and no other change in the film's vibrations or edges. To see whether the glass itself had relaxed, each of r²SCAN's forms was undone and relaxed, which can miss a gain. A form one hop away wasn't, and may include one. It's the end of a hop that was recorded, and others may end lower. In, Ga and Zn count as bonded to O, F or N within 2.65, 2.35 and 2.5 Å, and to Cl within 0.35 more. Two anions are bonded within 2.1 Å, or 2.3 with Cl. A metal's count of O leaves out an added O₂. Its bond to O is broken or made if it passes that length by 0.15 Å on both sides. Coordinates are in Å from the middle of the defect's anions, or from the O that has most of a lone hole, as are a form's distances to the chosen site and to other forms. The film's change leaves out any atom that is added or taken out, with its bonds.", "film's_making": "The film is modelled by 8 cubic, periodic and stoichiometric cells of 168 atoms, with no surface and no hydrogen of their own. A learned potential cooled each from a melt, at 10 K/ps from 1,900 to 700 K, at no pressure. r²SCAN relaxed the cells to zero pressure, though a cube keeps a shear stress of about 1 GPa, and aged them: it put a vacancy (neutral, and +2) or a proton at each O, or a hydride beside each metal atom, relaxed, undid that and relaxed again, and kept any form that was over 0.04 eV lower with no O–O or metal–metal bond. A wider search can still find lower ones. A sputtered or ALD film isn't made so, and its structure may differ.", "known_errors": "At 30 sites of ten such defects in three compositions, r²SCAN's search was repeated with up to twice the starts and other random shakes. Of their 55 forms, 51 kept their energy within 0.05 eV. The other four differed by 0.3 to 0.5 eV (20 to 35% of r²SCAN's mean gap), two each way, so a search can miss a lower form. In cells four times as large, relaxed again in r²SCAN at the lower cutoff and with no new search, 55 formation energies moved by 0.13 eV, and 39 levels by 0.12 (root mean squares; both about 9% of that gap). Those of charged added O, of two holes and of two trapped electrons moved by up to 0.5. At the same structures, 16 r²SCAN levels differed in VASP by 0.04 eV, and 47 formation energies by 0.08 (root mean squares; 3 and 6% of that gap). From each method's conduction edge, 27 two-electron levels of added O, and of N, F or Cl in an O's place, lay on average 0.60 eV higher in r²SCAN than in the RPA with G₀W₀'s edge, and 0.42 higher in HSE06 (20 and 14% of G₀W₀'s gap). DD-PBE0's and HISS's differed from the RPA's by 2 and 4% of it (root mean squares).", "lab_check": "No energy or level of this defect in an amorphous film was compared with a measurement, so those and their trends with composition are unchecked. In crystals, the enthalpies of making Zn₃N₂, GaN and InN from their metals' oxides and N₂, with O₂ given off, were compared with measured ones, at 298 K and with r²SCAN's harmonic modes. HSE06's were 8% too low (0.39 eV for each N; a root mean square), which misses our bar of 0.2 eV, DD-PBE0's 8%, r²SCAN's 6% and HISS's 3%. HSE06's changes between metals were off by 22% of the measured changes, within our bar of 50%. In crystalline ZnO, the (0/−1) level's depth under the conduction edge was compared with a measured optical threshold. HSE06's was 45% too shallow (0.95 eV), which misses our bar of 0.3 eV, r²SCAN's 72%, DD-PBE0's 30% and HISS's 27%, though a threshold can overstate a level's depth. There HSE06 puts most of the neutral form's hole on N, as is observed. The level's change between oxides is unchecked. HSE06's gap of amorphous InGaZnO₄ is 21% under measured ones, and DD-PBE0's and HISS's are 8 to 9% over.", "cell": {"atoms": "In24 Ga24 Zn24 O96", "side_Å": 12.84, "film's_density_g/cm³": 5.84}, "site": "cell 5, site 152 (InGaZn), an O that was chosen at random, apart from its cell's others", "that_O_in_the_perfect_film": {"its_metals_(and_how_many_O_each_has)": "Ga at 1.89 Å (5 O), Zn at 2.02 Å (5 O), In at 2.18 Å (6 O)", "Bader_charge_e": -1.3, "electron's_potential_energy_over_the_mean_at_O_eV": 0.31, "atoms_within_3.5_Å_of_it_xyz": "O 0.00 0.00 0.00; Ga -1.56 -0.95 0.50; Zn 1.10 0.57 1.60; In 1.10 -0.71 -1.75; Ga -1.46 1.43 -1.68; O -2.54 -0.09 -0.96; O -0.39 0.35 -2.76; O -0.40 -2.52 1.34; O -2.15 0.14 1.95; O 1.70 -2.42 -0.68; O -0.11 2.26 2.07; O 2.07 1.45 -1.85; Ga -1.89 1.98 1.73; O 2.61 -0.95 1.70; O -2.23 2.39 -0.11; O 0.39 -0.46 3.25; Ga 0.25 -3.42 -0.23"}, "cell's_gap_eV": {"r²SCAN": 1.36, "HSE06": 2.48, "DD-PBE0": 3.43, "HISS": 3.39, "HSE06, relaxed": 2.52}, "calculated_static_permittivity_in_the_correction": 13.1, "charges": [{"charge": "+1", "starting_structures": "33", "it_is": "N bonded to an O", "bonds": ["O–N at 1.614 Å"], "its_anions": [{"atom": "O", "its_metals_(and_how_many_O_each_has)": "Ga at 1.89 Å (4 O), In at 2.23 Å (5 O)", "Bader_charge_e": -0.92}, {"atom": "N", "its_metals_(and_how_many_O_each_has)": "Ga at 2.00 Å (4 O), Zn at 2.09 Å (4 O), In at 2.15 Å (5 O)", "Bader_charge_e": -0.92}], "from_the_chosen_site_Å": 1.52, "film's_change": {"furthest_move": "O by 0.82 Å", "move_over_0.5_Å": "1 O"}, "atoms_within_3.5_Å_xyz": "O 0.44 -0.66 -0.12; N -0.44 0.67 0.12; In 0.32 0.70 -1.89; Ga -0.72 -2.15 0.01; Ga -2.35 0.24 0.54; Zn 0.42 1.80 1.65; O -1.27 -1.41 1.65; O 1.97 0.30 1.83; In 0.54 -1.06 2.66; O -2.23 -1.76 -1.01; Zn 2.78 -1.16 0.63; O -0.26 -1.09 -3.04; O -0.32 0.84 3.31; O -1.27 1.68 -2.78", "its_own_atoms'_wavenumbers_cm⁻¹": [683, 593, 526, 459, 340, 278], "formation_energy_eV": {"r²SCAN": 5.73, "HSE06": 5.85, "DD-PBE0": 6.28, "HISS": 6.43, "HSE06, relaxed": 5.87}, "of_which_the_images'_correction_in_r²SCAN_eV": 0.11, "to_add_for_a_free_energy_eV": {"against": "1 bar of N₂ and 0.2 bar of O₂"}}, {"charge": "0", "starting_structures": "7, of which 1 shared their charge with a band, or had no bond to hold it", "its_anions": [{"atom": "N", "its_metals_(and_how_many_O_each_has)": "Ga at 1.93 Å (4 O), Zn at 1.99 Å (4 O), In at 2.17 Å (5 O)", "Bader_charge_e": -1.13, "spin": 0.79}], "atoms_with_at_least_0.1_of_the_hole's_spin": [{"atom": "N", "its_metals_(and_how_many_O_each_has)": "Ga at 1.93 Å (4 O), Zn at 1.99 Å (4 O), In at 2.17 Å (5 O)", "Bader_charge_e": -1.13, "spin": 0.79, "is_the_defect's_own_atom": true}], "from_the_chosen_site_Å": 0.24, "film's_change": {"furthest_move": "Ga by 0.12 Å"}, "atoms_within_3.5_Å_xyz": "N 0.00 0.00 0.00; Ga -1.72 -0.76 0.41; Zn 1.01 0.76 1.54; In 0.97 -0.56 -1.86; O -0.49 -2.40 1.30; O -2.67 0.13 -1.06; O 1.59 -2.30 -0.79; O -0.53 0.57 -2.84; O -2.31 0.34 1.87; Ga -1.66 1.67 -1.86; O 2.52 -0.79 1.64; O -0.26 2.46 1.99; O 0.28 -0.26 3.19; O 1.94 1.67 -1.96; Ga 0.12 -3.25 -0.29; Ga -2.03 2.17 1.65; O -2.35 2.58 -0.21", "formation_energy_eV": {"r²SCAN": 4.48, "HSE06": 4.52, "DD-PBE0": 4.51, "HISS": 4.53, "HSE06, relaxed": 4.52}}, {"charge": "−1", "starting_structures": "21", "it_is": "a nitride ion", "its_anions": [{"atom": "N", "its_metals_(and_how_many_O_each_has)": "Ga at 1.93 Å (4 O), Ga at 1.98 Å (4 O), Zn at 1.99 Å (4 O), In at 2.19 Å (5 O)", "Bader_charge_e": -1.56}], "from_the_chosen_site_Å": 0.13, "film's_change": {"furthest_move": "Ga by 0.59 Å", "move_over_0.5_Å": "1 Ga", "bonds_broken": "1 Ga–O"}, "atoms_within_3.5_Å_xyz": "N 0.00 0.00 0.00; Ga -1.52 -1.03 0.58; Ga -1.03 1.17 -1.21; Zn 1.09 0.47 1.59; In 1.11 -0.88 -1.67; O -2.56 -0.17 -0.89; O -0.37 0.21 -2.72; O -2.16 0.04 2.06; O -0.35 -2.66 1.43; O 2.11 1.41 -1.81; O -0.13 2.20 2.21; O -2.19 2.29 0.03; O 1.75 -2.61 -0.63; Ga -1.90 1.88 1.88; O 2.67 -1.06 1.75; O 0.42 -0.55 3.30; O -0.51 2.88 -1.88", "its_own_atoms'_wavenumbers_cm⁻¹": [641, 595, 479], "highest_filled_Kohn–Sham_level,_where_it's_over_the_valence_edge_and_lies_at_the_defect,_from_the_conduction_edge_eV": {"r²SCAN": -1.08, "HSE06": -2.03, "DD-PBE0": -2.95, "HISS": -2.84, "HSE06, relaxed": -2.12}, "formation_energy_eV": {"r²SCAN": 3.9, "HSE06": 3.63, "DD-PBE0": 3.24, "HISS": 3.39, "HSE06, relaxed": 3.58}, "of_which_the_images'_correction_in_r²SCAN_eV": 0.11, "to_add_for_a_free_energy_eV": {"against": "1 bar of N₂ and 0.2 bar of O₂", "100 °C": -0.04}}], "between_the_charges'_forms_in_r²SCAN_Å": {"+1 and 0": 1.3, "+1 and −1": 1.6, "0 and −1": 0.4}, "levels_from_the_conduction_edge_eV": {"(+1/−1)": {"r²SCAN": -0.92, "HSE06": -1.11, "DD-PBE0": -1.52, "HISS": -1.52, "HSE06, relaxed": -1.14}, "(+1/0)": {"r²SCAN": -1.25, "HSE06": -1.33, "DD-PBE0": -1.76, "HISS": -1.9, "HSE06, relaxed": -1.35}, "(0/−1)": {"r²SCAN": -0.58, "HSE06": -0.89, "DD-PBE0": -1.27, "HISS": -1.14, "HSE06, relaxed": -0.93}}, "those_levels_over_the_valence_edge_eV": {"(+1/−1)": {"r²SCAN": 0.44, "HSE06": 1.37, "DD-PBE0": 1.91, "HISS": 1.87, "HSE06, relaxed": 1.37}, "(+1/0)": {"r²SCAN": 0.11, "HSE06": 1.15, "DD-PBE0": 1.67, "HISS": 1.5, "HSE06, relaxed": 1.17}, "(0/−1)": {"r²SCAN": 0.78, "HSE06": 1.59, "DD-PBE0": 2.16, "HISS": 2.25, "HSE06, relaxed": 1.58}}, "correlation_energy_U,_the_second_electron's_level_less_the_first's_eV": {"r²SCAN": 0.67, "HSE06": 0.44, "DD-PBE0": 0.49, "HISS": 0.75, "HSE06, relaxed": 0.42}, "stablest_of_these_charges_at_the_conduction_edge,_before_any_hop": {"r²SCAN": "−1", "HSE06": "−1", "DD-PBE0": "−1", "HISS": "−1", "HSE06, relaxed": "−1"}, "those_methods_agree_on_it": true, "formation_energy_of_this_site's_bare_vacancy,_before_any_settling_elsewhere,_by_charge_eV": {"+2": {"r²SCAN": 3.73, "HSE06": 3.95, "DD-PBE0": 4.8, "HISS": 5.03, "HSE06, relaxed": 4.01}, "0": {"r²SCAN": 4.34, "HSE06": 4.15, "DD-PBE0": 4.23, "HISS": 4.61, "HSE06, relaxed": 4.14}}, "energy_of_filling_it_from_½N₂,_with_electrons_at_the_conduction_edge_eV": {"from charge 0 to −1": {"r²SCAN": -0.43, "HSE06": -0.53, "DD-PBE0": -0.99, "HISS": -1.22, "HSE06, relaxed": -0.55}, "from charge +2 to −1": {"r²SCAN": 0.18, "HSE06": -0.32, "DD-PBE0": -1.56, "HISS": -1.64, "HSE06, relaxed": -0.43}}, "note_on_the_runs": "A run of rough relaxations has up to four, with the time of all and the steps of the longest.", "run_times": ["rough r²SCAN relaxations of a search, in our DFT code, 26 runs (168 atoms): 52 to 1,998 s each on 4 vCPUs (AMD EPYC, Intel Xeon).", "relaxations with a learned potential, and not DFT, 2 runs (168 atoms): 5 to 6 s each on one shared H100.", "r²SCAN relaxation and single point, in our DFT code, 3 runs (168 atoms): 358 to 528 s each on 8 vCPUs (AMD EPYC, Intel Xeon).", "single points in HSE06, DD-PBE0, HISS, with the search for lower states, in our DFT code, 3 runs (168 atoms): 42 to 89 s each on one H100.", "HSE06 relaxation and single point, in our DFT code, 3 runs (168 atoms): 23 to 49 s each on one H100.", "r²SCAN force constants by finite differences, in our DFT code, 3 runs (168 atoms): 210 to 949 s each on 8 vCPUs (AMD EPYC, Intel Xeon).", "the molecule N₂ in each method, with its modes, in our DFT code (2 atoms): 578 s on 8 vCPUs (Intel Xeon).", "the molecule O₂ in each method, in our DFT code (2 atoms): 231 s on 8 vCPUs (AMD EPYC).", "r²SCAN relaxation and single point, in our DFT code (168 atoms): 12 s on one H200.", "single points in HSE06, DD-PBE0, HISS, with the search for lower states, in our DFT code (168 atoms): 46 s on one H200.", "HSE06 relaxation and single point, in our DFT code (168 atoms): 19 s on one H200.", "single points in r²SCAN, HSE06, DD-PBE0, HISS, with the search for lower states, in our DFT code (168 atoms): 130 s on one H100.", "single points in HSE06, with the search for lower states, in our DFT code (168 atoms): 35 s on one H200."]}